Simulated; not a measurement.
{"formula": "Zn2PtBr8", "space_group": "C2/m", "property": "refractive index and optical absorption", "method": {"name": "r²SCAN+rVV10 by independent particles, moved to HSE06's gap, without excitons, local fields, phonons or spin–orbit coupling", "program": "dft", "known_error": "In our tests on 54 crystals with direct gaps over 1.2 eV, it missed the refractive index measured below the gap by 3% on average, while Abbe numbers were about a quarter too high, and absorption near the edge was often only half the measured."}, "notes": ["Local fields would lower the index and the absorption most for light polarised perpendicular to its chains. If p, d or f levels of Pt form a band edge, spin–orbit coupling mixes them, which can brighten a weak or forbidden transition, though not one that parity forbids.", "The onsets share the error of HSE06's gap. In our tests on nine compounds of Pd, Pt or Ir without moments, none an oxide, fluoride or chloride, HSE06 missed the measured gap by 0.3 eV on average, either way.", "Coordinates of k are in the reciprocal axes of the conventional cell.", "The remaining notes are on the crystal's structure and ground state.", "In our tests on compounds of Rh, Ir, Pd, Pt or Au with oxygen or a halogen, the gap in r²SCAN+rVV10 was typically 30 to 50% narrower than HSE06's, which may itself be too wide.", "With spin–orbit coupling a gap in r²SCAN+rVV10 is usually too narrow, so it needn't be nearer the real one than the gap without."], "caution": "Some of these results are doubtful; see the notes after them.", "structure": {"cell": {"a": 13.454, "b": 7.391, "c": 6.334, "beta": 91.14}, "sites": [["Zn", "4i", 0.1636, 0, 0.4372], ["Pt", "2a", 0, 0, 0], ["Br", "4i", 0.1636, 0, 0.8217], ["Br", "4i", 0.3326, 0, 0.3703], ["Br", "8j", 0.0682, 0.2355, 0.2453]], "relaxed_in": "r²SCAN+rVV10", "starting_structure": "a calculated one from the Alexandria database"}, "values": {"refractive_index_at_long_wavelengths": 2.4, "electronic_permittivity": 5.77, "refractive_index_at_589_nm": 2.95, "refractive_index_at_589_nm_by_polarisation": {"at 28° from a": 2.66, "along b": 2.9, "at 29° from c": 3.25}, "birefringence_at_long_wavelengths": 0.264, "birefringence_at_589_nm": 0.584, "abbe_number": null, "onset_of_direct_absorption_at_1_per_μm_eV": 2.38, "onset_above_band_gap_eV": 0.11, "onset_of_direct_absorption_at_10_per_μm_eV": 2.49, "direct_absorption_at_589_nm_per_μm": 0, "efficiency_of_an_ideal_solar_cell_0.5_μm_thick_by_direct_absorption_percent": 13.9}, "ground_state": {"method": "r²SCAN+rVV10", "program": "dft", "energy_above_hull_meV_per_atom": 30, "magnetic_order": "none"}, "notes_on_the_results": {"notes": ["Every transition is moved up by 0.69 eV, which makes the least direct gap 2.38 eV, as in HSE06. The band gap in HSE06 is 2.27 eV, and without phonons nothing is absorbed between the two.", "The transition across r²SCAN+rVV10's least direct gap, at a point near k = (0.69, 0, −0.14), is weak: its Kane energy 2|p|²/m is 0.17 eV, as a mean over polarisations. The first transition at that point whose mean Kane energy is 1 eV or more lies 3.04 eV higher.", "The polarisations' onsets lie close together: their spread, from where one reaches 1 per μm to where all do, is 0.07 eV.", "Up to 9 eV, the mean ε₂, smoothed by 0.1 eV, has peaks of 18 at 2.8 eV, 2.6 at 3.9 eV, 3.7 at 5.8 eV and 4.4 at 7.1 eV.", "The mean index rises by 1.3458 from 656 to 486 nm, for an Abbe number of 1.5, which doesn't count, since the crystal absorbs at or near those wavelengths.", "Sunlight (AM1.5G) offers 9.4 mA/cm² above the band gap of 2.27 eV, of which a film 500 nm thick on a mirror, with no reflection at its front, absorbs 7.7 by direct transitions. With only the radiative loss of a perfect absorber with that gap, a film's efficiency would be 13.9%.", "Spin–orbit coupling, which is left out, narrows the least direct gap by 0.10 eV, and may move the onsets by as much."]}, "run_times": {"this_property": ["HSE06 single point with band energies (11 atoms, 30 k-points, bands at 8 k-points): 24 s on 16 vCPUs (Intel Xeon).", "r²SCAN+rVV10 single point with independent-particle optics (11 atoms, 50 k-points, 110 bands, k·p interpolation between the k-points): 1.9 min on 4 vCPUs (Intel Xeon).", "r²SCAN+rVV10 single point with independent-particle optics (11 atoms, 50 k-points, 1 k-point for the optics, 26 empty bands): 29 s on 4 vCPUs (Intel Xeon).", "Together these used 16 vCPU-minutes."]}}